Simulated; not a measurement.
{"formula": "Cu2FeSnS4", "space_group": "I-42m", "property": "Mössbauer parameters", "of": {"nucleus": "119Sn"}, "method": {"name": "r²SCAN", "program": "dft", "known_error": "In our tests its isomer shifts missed 27 measured ones by 0.12 mm/s on average, and its splittings were typically a quarter off, and too large for tin(II)."}, "notes": ["The parameters are for atoms at rest. The splitting has the sign of eQVzz, for the excited nucleus's tabulated quadrupole moment Q of −132 mb (Stone, IAEA, INDC(NDS)-0833, 2021).", "The hyperfine field rests on the calculated magnetic order, leaves out its orbital and dipolar parts, and isn't given as a value. At Sb in Pd₂MnSb it was 15% too large (Phys. Rev. C 13, OSTI 7362589).", "The isomer shift is against CaSnO₃ or SnO₂, from the density at the nucleus by a straight line that is fitted to measured shifts. How well it ranks similar crystals hasn't been tested.", "Spin–orbit coupling is left out, which can move the gradients at and beside Sn. In our tests it moved some heavy elements' by next to nothing, and Bi's in Bi₂Se₃ by over half.", "The gradients are those of the magnetic state, whose order, uneven filling of the orbitals or slight distortion can give a site a gradient or an asymmetry that the structure's symmetry forbids.", "The remaining notes are on the crystal's structure and ground state.", "r²SCAN can choose the wrong magnetic order, or give one to a crystal that really has none."], "caution": "The crystal's structure or ground state is in some doubt; see the notes after the results.", "structure": {"cell": {"a": 5.447, "c": 10.626}, "sites": [["Cu", "4d", 0, 0.5, 0.25], ["Fe", "2a", 0, 0, 0], ["Sn", "2b", 0, 0, 0.5], ["S", "8i", 0.2391, 0.2391, 0.1321]], "relaxed_in": "r²SCAN", "starting_structure": "a measured one from the Crystallography Open Database"}, "values": {"sites": {"Sn": {"isomer_shift_mm_per_s": 1.79, "quadrupole_splitting_mm_per_s": -0.1, "Vzz_1e21_V_per_m2": 1.19, "asymmetry": 0.11, "Vzz_axis": "along c", "contact_hyperfine_field_T": null}}}, "measured": ["The measured quadrupole splitting of its Fe atoms is 2.86 mm/s, at 293 K, by Mössbauer spectroscopy, on a synthetic, zinc-free sample (Yamanaka and Kato, American Mineralogist, 1976)."], "ground_state": {"method": "r²SCAN", "program": "dft", "energy_above_hull_meV_per_atom": 21, "magnetic_order": "antiferromagnetic"}, "notes_on_the_results": {"notes": ["At Sn the calculation gives a contact hyperfine field of size 6.6 T.", "By Löwdin's projections, Sn's valence shell holds 1.29 s and 1.96 p electrons, of which the p orbital along the axis of Vzz holds 0.64 electrons, and the two across it 0.66 each on average. These counts move charge from anions to cations, so they compare only between sites with like neighbours, and to about 0.03 electron. So small an imbalance says little about the gradient. In a few test crystals an s electron was worth about +3.6 mm/s of shift, and a p electron −0.4.", "The remaining notes are on the crystal's structure and ground state.", "Without a U, the gap in r²SCAN of a compound with moments on an open d shell can be several times too narrow."]}, "run_times": {"this_property": ["r²SCAN single point with electric field gradients (16 atoms, 128 k-points, spin-polarised): 39 s on 16 vCPUs (Intel Xeon).", "r²SCAN single point (16 atoms, 128 k-points, spin-polarised): 16 s on 16 vCPUs (AMD EPYC).", "Together these used 15 vCPU-minutes."]}}